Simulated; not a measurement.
{"formula": "La3Ga5NbO14", "space_group": "C2", "property": "relaxed structure and formation energy", "method": {"name": "r²SCAN", "program": "dft", "known_error": "On oxides and halides in our tests, it missed measured formation enthalpies by 0.07 eV per atom and volumes by 1% on average. Its competing phases and elements may have used any of our builds. Put on one zero, their energies agreed within 0.13 meV per atom in nine of ten, but about one magnetic run in fifty ended in another state."}, "notes": ["A learned potential took the relaxation's first steps, and DFT finished it. No distortion of lower symmetry was looked for, except any that an order of spins or orbitals brings, so the crystal may be unstable against one.", "The hull is built from a list of measured and predicted phases of these elements, in the same method. Most of those were relaxed by a learned potential and then loosely by DFT, which in a few left the potential's cell as it was.", "In our tests the cohesive energies of 22 transition metals missed by 0.4 eV per atom on average, and a compound carries its elements' errors in proportion.", "A label such as La1 counts that element's sites, in the structure's order.", "r²SCAN can choose the wrong magnetic order, or give one to a crystal that really has none."], "caution": "Some of these results are doubtful; see the notes after them.", "values": {"formation_energy_eV_per_atom": -2.747, "energy_above_hull_meV_per_atom": 44, "cohesive_energy_eV_per_atom": 5.89, "band_gap_eV": 0.86, "gap_is_direct": false, "least_direct_gap_eV": 1.11, "density_g_per_cm3": 5.88, "volume_Å3_per_atom": 13.29, "magnetic_order": "ferromagnetic", "kind_of_order_is_decided_in_this_method": false, "net_moment_μB_per_formula_unit": 1.0, "dimensions_of_bonding": 3, "is_polar": true, "nearest_neighbours_Å": {"Ga–O": 1.81, "Nb–O": 2.0, "La–O": 2.41}, "neighbours": {"La1 and La2": "8 O at 2.41 to 2.99 Å", "Ga1 and Ga3": "4 O at 1.81 to 1.86 Å [GaO₄ tetrahedron, angles 100 to 122°]", "Ga2": "5 O (4 at 1.85 to 1.90 and 1 at 2.43 Å) [1 more O at 2.80 Å]", "Nb": "6 O (2 at 2.00, 2 at 2.03 and 2 at 2.16 Å) [NbO₆ octahedron, angles 79 to 113°]", "O1 and O4": "1 Ga at 1.85 to 1.87 Å, 1 Nb at 2.00 to 2.03 Å (Ga–O–Nb 114 to 115°) and 1 La at 2.41 to 2.43 Å", "O2, O5 and O7": "2 Ga at 1.85 to 1.90 Å (117 to 119° apart) and 2 La (1 at 2.43 to 2.47 and 1 at 2.86 to 2.99 Å)", "O3": "2 Ga at 1.84 and 2.43 Å, 1 Nb at 2.16 Å and 1 La at 2.44 Å", "O6": "1 Ga at 1.81 Å and 3 La (1 at 2.57 and 2 at 2.67 Å)"}, "shortest_distances_of_other_pairs_Å": {"Ga–Ga": 3.17, "Ga–Nb": 3.25, "La–Nb": 3.37, "La–Ga": 3.42}, "lowest_mixture_of_other_formulas": [{"formula": "La3Ga5O12", "space_group": "Ia-3d", "share_of_atoms": 0.58, "formation_energy_eV_per_atom": -2.747, "structure_is_from": "the Materials Project"}, {"formula": "LaNbO4", "space_group": "C2/c", "share_of_atoms": 0.261, "formation_energy_eV_per_atom": -3.424, "structure_is_from": "the Materials Project"}, {"formula": "GaO", "space_group": "Pbca", "share_of_atoms": 0.087, "formation_energy_eV_per_atom": -1.769, "structure_is_from": "our own calculations"}, {"formula": "Ga2O3", "space_group": "C2/m", "share_of_atoms": 0.072, "formation_energy_eV_per_atom": -2.087, "structure_is_from": "the Materials Project"}], "energy_above_that_mixture_meV_per_atom": 44}, "structure": {"cell": {"a": 14.369, "b": 8.181, "c": 5.2, "beta": 90.91}, "sites": [["La", "2a", 0, 0, 0], ["La", "4c", 0.2134, 0.3644, 0.9863], ["Ga", "2b", 0, 0.3339, 0.5], ["Ga", "4c", 0.1237, 0.6884, 0.5052], ["Ga", "4c", 0.1636, 0.0756, 0.4686], ["Nb", "2a", 0, 0.5877, 0], ["O", "4c", 0.0434, 0.7634, 0.7536], ["O", "4c", 0.0704, 0.1931, 0.3007], ["O", "4c", 0.0766, 0.4423, 0.7298], ["O", "4c", 0.1128, 0.5493, 0.2205], ["O", "4c", 0.1544, 0.8751, 0.3071], ["O", "4c", 0.1662, 0.0811, 0.8163], ["O", "4c", 0.2332, 0.6593, 0.6954]], "relaxed_in": "r²SCAN", "before_relaxation": {"source": "a calculated one from the Materials Project", "space_group": "P321", "cell": {"a": 8.323, "c": 5.247}, "sites": [["La", "3e", 0.4249, 0, 0], ["Ga", "2d", "1/3", "2/3", 0.4706], ["Ga", "3f", 0.7567, 0, 0.5], ["Nb", "1a", 0, 0, 0], ["O", "2d", "1/3", "2/3", 0.8182], ["O", "6g", 0.078, 0.2242, 0.758], ["O", "6g", 0.1463, 0.6887, 0.302]]}}, "notes_on_the_results": {"notes": ["Another state ties with parallel spins, which are shown by convention.", "In a separate calculation of its elastic constants at 0 K, a strain lowered the structure's energy, so it came out mechanically unstable. These values are for it undistorted.", "The crystal's relaxation began in space group P321 with 23 atoms in the primitive cell, and didn't keep that symmetry.", "Through its 8 O, La1 shares edges with 4 La, 2 Ga and 1 Nb, and corners with 8 Ga. Through its 8 O, La2 shares edges with 4 La, 3 Ga and 1 Nb, and corners with 7 Ga. Through its 4 O, Ga1 shares corners with 6 La, 4 Ga (Ga–O–Ga 105 to 117°) and 2 Nb. Through its 5 O, Ga2 shares edges with 1 La and 1 Nb, and corners with 5 La, 3 Ga (Ga–O–Ga 105 to 119°) and 1 Nb. Through its 4 O, Ga3 shares edges with 3 La, and corners with 3 La and 3 Ga (Ga–O–Ga 117 to 119°). Through its 6 O, Nb shares edges with 3 La and 2 Ga, and corners with 4 Ga.", "The formation energy is relative to double hcp La, α-Ga, bcc Nb and O₂ molecules.", "No other structure of this formula was found to lie lower.", "The magnetic order is undecided, since the lowest states are too close to rank with confidence.", "The gap depends on the order: in r²SCAN and on the same k-points, another state, with opposed spins and no net moment, has a gap that is 0.08 eV wider.", "The band gap runs from the top of the valence bands at the zone-boundary point k = (0.5, 0.5, −0.5) in the majority spin to the bottom of the conduction bands at Γ in the other. The least direct gap within one spin lies at a point near k = (0.7, 0, −0.16). Here k is in the reciprocal axes of the conventional cell.", "Without a U, the gap in r²SCAN of a compound with moments on an open d shell can be several times too narrow."]}, "run_times": {"relaxation_and_ground_state": ["The learned potential PET-MAD, first guess at the structure, which DFT may not use (23 atoms): 17 s on 4 vCPUs (AMD EPYC).", "r²SCAN single point, 3 runs (23 atoms): from 17 s (72 k-points, light settings) to 38 s (72 k-points, spin-polarised, light settings) on 4 vCPUs (AMD EPYC), summing to 86 s.", "r²SCAN single point, 10 runs (spin-polarised): from 12 s (46 atoms, 36 k-points, light settings) to 57 s (46 atoms, 72 k-points) on 16 vCPUs (AMD EPYC), summing to 6.3 min.", "r²SCAN relaxation, 2 runs (spin-polarised): 98 s (46 atoms, 30 k-points, 10 steps) and 1.8 min (23 atoms, 180 k-points, 8 steps) on 16 vCPUs (AMD EPYC).", "r²SCAN single point with band energies, 3 runs (23 atoms, 120 k-points, spin-polarised): from 32 s (bands at 10 k-points) to 69 s (bands at 115 k-points) on 16 vCPUs (AMD EPYC), summing to 2.4 min.", "Together these used 3.4 vCPU-hours."]}}